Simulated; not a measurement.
{"formula": "KCN5O3", "space_group": "P2/c", "property": "electric field gradients and quadrupole couplings", "method": {"name": "r²SCAN", "program": "dft", "known_error": "In our tests on 74 crystals, 83 quadrupole couplings of various elements lay typically 10% from the measured ones, and within 25% four times in five, though small ones can be far off."}, "notes": ["The gradients are for atoms at rest. Vzz is the tensor's principal value of largest size. A coupling is the size of eQVzz/h, for the isotope's tabulated quadrupole moment Q (Stone, IAEA, INDC(NDS)-0833, 2021). A site's number counts its element's sites in the structure's order.", "The remaining notes are on the crystal's structure and ground state.", "The gap in r²SCAN is typically 20 to 30% too narrow, by our tests."], "caution": "Some of these results are doubtful; see the notes after them.", "structure": {"cell": {"a": 10.913, "b": 5.266, "c": 9.219, "beta": 95.5}, "sites": [["K", "2e", 0, 0.0393, 0.25], ["K", "2f", 0.5, 0.3852, 0.25], ["C", "4g", 0.253, 0.3145, 0.4829], ["N", "4g", 0.1777, 0.1403, 0.5307], ["N", "4g", 0.2102, 0.4725, 0.8976], ["N", "4g", 0.2594, 0.0144, 0.1013], ["N", "4g", 0.3718, 0.2724, 0.5189], ["N", "4g", 0.377, 0.0607, 0.5958], ["O", "4g", 0.0984, 0.4473, 0.87], ["O", "4g", 0.2312, 0.2113, 0.1676], ["O", "4g", 0.2876, 0.3276, 0.8552]], "relaxed_in": "r²SCAN", "starting_structure": "a calculated one from the Materials Cloud three-dimensional crystals database, as copied in the data set Massive Atomic Diversity"}, "values": {"sites": {"K1": {"Vzz_1e21_V_per_m2": 0.72, "asymmetry": 0.15, "isotope": "39K", "quadrupole_coupling_size_MHz": 1.05, "highest_NQR_line_MHz": 0.527}, "K2": {"Vzz_1e21_V_per_m2": -0.66, "asymmetry": 0.32, "isotope": "39K", "quadrupole_coupling_size_MHz": 0.968, "highest_NQR_line_MHz": 0.492}, "C": {"Vzz_1e21_V_per_m2": 1.37, "asymmetry": 0.18}, "N1": {"Vzz_1e21_V_per_m2": 7.53, "asymmetry": 0.91, "Vzz_axis": "at 23° to its shortest bond (to N)", "isotope": "14N", "quadrupole_coupling_size_MHz": 3.72, "highest_NQR_line_MHz": 3.63}, "N2": {"Vzz_1e21_V_per_m2": -1.61, "asymmetry": 0.58, "Vzz_axis": "at 62° to its shortest bond (to O)", "isotope": "14N", "quadrupole_coupling_size_MHz": 0.796, "highest_NQR_line_MHz": 0.712}, "N3": {"Vzz_1e21_V_per_m2": -4.21, "asymmetry": 0.23, "Vzz_axis": "at 90° to its shortest bond (to O)", "isotope": "14N", "quadrupole_coupling_size_MHz": 2.08, "highest_NQR_line_MHz": 1.68}, "N4": {"Vzz_1e21_V_per_m2": -8.76, "asymmetry": 0.34, "Vzz_axis": "at 64° to its shortest bond (to N)", "isotope": "14N", "quadrupole_coupling_size_MHz": 4.33, "highest_NQR_line_MHz": 3.62}, "N5": {"Vzz_1e21_V_per_m2": 8.35, "asymmetry": 0.77, "Vzz_axis": "at 44° to its shortest bond (to N)", "isotope": "14N", "quadrupole_coupling_size_MHz": 4.13, "highest_NQR_line_MHz": 3.88}, "O1": {"Vzz_1e21_V_per_m2": -21.7, "asymmetry": 0.74, "isotope": "17O", "quadrupole_coupling_size_MHz": 13.4, "highest_NQR_line_MHz": 3.71}, "O2": {"Vzz_1e21_V_per_m2": 24.0, "asymmetry": 0.43, "isotope": "17O", "quadrupole_coupling_size_MHz": 14.8, "highest_NQR_line_MHz": 4.3}, "O3": {"Vzz_1e21_V_per_m2": -21.6, "asymmetry": 0.77, "isotope": "17O", "quadrupole_coupling_size_MHz": 13.3, "highest_NQR_line_MHz": 3.66}}}, "ground_state": {"method": "r²SCAN", "program": "dft", "energy_above_hull_meV_per_atom": 656, "magnetic_order": "none"}, "notes_on_the_results": {"notes": ["By Löwdin's projections, N1's p orbital along the axis of Vzz holds 1.00 electrons, and the two across it 1.40 each on average; N4's p orbital along the axis of Vzz holds 1.54 electrons, and the two across it 1.11 each on average; N5's p orbital along the axis of Vzz holds 0.92 electrons, and the two across it 1.34 each on average. These counts move charge from anions to cations, so they compare only between sites with like neighbours, and to about 0.03 electron. In our tests such counts followed large changes of a gradient, but not always those of about 10%.", "Where the asymmetry is near 1, Vzz's sign and axis say little."]}, "run_times": {"this_property": ["r²SCAN single point with electric field gradients (40 atoms, 72 k-points): 11 s on 16 vCPUs (Intel Xeon).", "r²SCAN single point (40 atoms, 72 k-points): 27 s on 16 vCPUs (Intel Xeon).", "Together these used 10 vCPU-minutes."]}}